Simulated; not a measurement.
{"formula": "Ag(C4H4N2)(NO2)", "space_group": "C2/c", "property": "infrared spectrum", "method": {"name": "r²SCAN+rVV10, from the harmonic vibrations at Γ and the Born charges, with the response to a field in r²SCAN", "program": "dft", "known_error": "In our tests of r²SCAN on 200 measured infrared and Raman lines of 41 crystals, half of the frequencies were within 1.6% and nine in ten within 7%, soft ones worst, but no intensity was compared with a measurement."}, "notes": ["By symmetry, the optical modes are 20Ag + 22Bg, seen in Raman spectra alone; and 19Au + 20Bu, seen in infrared spectra alone.", "Only a few kinds of bond are examined in naming a mode's motion, so it may also stretch others.", "The lines are at their harmonic, transverse frequencies. Stability away from Γ wasn't calculated. Intensities are areas, averaged over directions and for a mole of the formula as it's written. A relative one has the largest as 100, and is null where symmetry forbids the line. Brackets give the direction of the field that is absorbed. Only the main shares of the kinetic energy are given.", "Harmonic stretches of bonds to H lie several per cent above the real ones.", "The remaining notes are on the crystal's structure and ground state.", "Another structure of this formula may hold other molecules, as an isomer does, and then isn't a form of the same compound.", "r²SCAN+rVV10 puts Cu's and Ag's filled d levels too high, so such a compound's gap is typically 0.6 to 1.1 eV too narrow, and can close."], "caution": "The crystal's structure or ground state is in some doubt; see the notes after the results.", "values": {"infrared_active_lines": 39, "strongest_line_cm-1": 1257, "its_intensity_km_per_mol": 866, "total_intensity_km_per_mol": 1840, "highest_polar_longitudinal_frequency_cm-1": 3191, "lines": [{"frequency_cm-1": 43, "symmetry": "Bu (⊥ b)", "relative_intensity": 2, "raman_active": false, "kinetic_energy": "Ag 51%, N 17%, O 17%"}, {"frequency_cm-1": 65, "symmetry": "Bg", "relative_intensity": null, "raman_active": true, "kinetic_energy": "Ag 85%"}, {"frequency_cm-1": 67, "symmetry": "Ag", "relative_intensity": null, "raman_active": true, "kinetic_energy": "Ag 73%"}, {"frequency_cm-1": 69, "symmetry": "Bg", "relative_intensity": null, "raman_active": true, "kinetic_energy": "O 48%, N 33%", "motion": "shifts NO₂ groups"}, {"frequency_cm-1": 78, "symmetry": "Bu (⊥ b)", "relative_intensity": 2, "raman_active": false, "kinetic_energy": "O 36%, N 29%, Ag 23%"}, {"frequency_cm-1": 78, "symmetry": "Bg", "relative_intensity": null, "raman_active": true, "kinetic_energy": "O 63%, Ag 24%"}, {"frequency_cm-1": 90, "symmetry": "Bg", "relative_intensity": null, "raman_active": true, "kinetic_energy": "O 53%, N 25%, Ag 22%"}, {"frequency_cm-1": 95, "symmetry": "Bu (⊥ b)", "relative_intensity": 0, "raman_active": false, "kinetic_energy": "O 85%", "motion": "turns NO₂ groups"}, {"frequency_cm-1": 96, "symmetry": "Au (∥ b)", "relative_intensity": 0, "raman_active": false, "kinetic_energy": "O 84%", "motion": "turns NO₂ groups"}, {"frequency_cm-1": 98, "symmetry": "Ag", "relative_intensity": null, "raman_active": true, "kinetic_energy": "O 74%, C 16%", "motion": "turns NO₂ groups"}, {"frequency_cm-1": 113, "symmetry": "Au (∥ b)", "relative_intensity": 0, "raman_active": false, "kinetic_energy": "C 37%, Ag 29%, N 21%", "motion": "shifts C₄H₄N₂ groups"}, {"frequency_cm-1": 114, "symmetry": "Bu (⊥ b)", "relative_intensity": 1, "raman_active": false, "kinetic_energy": "C 45%, N 34%, O 16%", "motion": "shifts C₄H₄N₂ groups"}, {"frequency_cm-1": 122, "symmetry": "Bu (⊥ b)", "relative_intensity": 2, "raman_active": false, "kinetic_energy": "N 35%, O 32%, C 29%"}, {"frequency_cm-1": 123, "symmetry": "Ag", "relative_intensity": null, "raman_active": true, "kinetic_energy": "C 64%, O 19%, H 16%", "motion": "turns C₄H₄N₂ groups"}, {"frequency_cm-1": 136, "symmetry": "Bg", "relative_intensity": null, "raman_active": true, "kinetic_energy": "O 29%, Ag 26%, N 26%"}, {"frequency_cm-1": 144, "symmetry": "Ag", "relative_intensity": null, "raman_active": true, "kinetic_energy": "N 59%, C 26%", "motion": "turns C₄H₄N₂ groups"}, {"frequency_cm-1": 156, "symmetry": "Au (∥ b)", "relative_intensity": 0, "raman_active": false, "kinetic_energy": "C 56%, N 34%", "motion": "shifts C₄H₄N₂ groups"}, {"frequency_cm-1": 157, "symmetry": "Bg", "relative_intensity": null, "raman_active": true, "kinetic_energy": "Ag 30%, C 26%, N 20%"}, {"frequency_cm-1": 168, "symmetry": "Bg", "relative_intensity": null, "raman_active": true, "kinetic_energy": "C 50%, N 29%", "motion": "turns C₄H₄N₂ groups"}, {"frequency_cm-1": 176, "symmetry": "Ag", "relative_intensity": null, "raman_active": true, "kinetic_energy": "C 44%, N 31%", "motion": "turns C₄H₄N₂ groups"}, {"frequency_cm-1": 190, "symmetry": "Au (∥ b)", "relative_intensity": 0, "raman_active": false, "kinetic_energy": "C 52%, N 31%", "motion": "shifts C₄H₄N₂ groups"}, {"frequency_cm-1": 199, "symmetry": "Ag", "relative_intensity": null, "raman_active": true, "kinetic_energy": "O 56%, N 26%", "motion": "shifts NO₂ groups"}, {"frequency_cm-1": 201, "symmetry": "Au (∥ b)", "relative_intensity": 7, "raman_active": false, "kinetic_energy": "O 47%, N 22%, Ag 22%", "motion": "shifts NO₂ groups"}, {"frequency_cm-1": 211, "symmetry": "Bg", "relative_intensity": null, "raman_active": true, "kinetic_energy": "C 58%, N 26%", "motion": "turns C₄H₄N₂ groups"}, {"frequency_cm-1": 225, "symmetry": "Bu (⊥ b)", "relative_intensity": 0, "raman_active": false, "kinetic_energy": "C 38%, Ag 31%, N 19%", "motion": "shifts C₄H₄N₂ groups"}, {"frequency_cm-1": 302, "symmetry": "Bu (⊥ b)", "relative_intensity": 4, "raman_active": false, "kinetic_energy": "N 59%, O 40%", "motion": "turns NO₂ groups"}, {"frequency_cm-1": 317, "symmetry": "Bg", "relative_intensity": null, "raman_active": true, "kinetic_energy": "N 58%, O 40%", "motion": "turns NO₂ groups"}, {"frequency_cm-1": 371, "symmetry": "Au (∥ b)", "relative_intensity": 0, "raman_active": false, "kinetic_energy": "C 63%, H 35%", "motion": "bends C₄H₄N₂ groups"}, {"frequency_cm-1": 381, "symmetry": "Bu (⊥ b)", "relative_intensity": 0, "raman_active": false, "kinetic_energy": "C 64%, H 35%", "motion": "bends C₄H₄N₂ groups"}, {"frequency_cm-1": 441, "symmetry": "Bu (⊥ b)", "relative_intensity": 8, "raman_active": false, "kinetic_energy": "N 67%, C 27%", "motion": "bends C₄H₄N₂ groups"}, {"frequency_cm-1": 441, "symmetry": "Au (∥ b)", "relative_intensity": 0, "raman_active": false, "kinetic_energy": "N 62%, C 32%", "motion": "bends C₄H₄N₂ groups"}, {"frequency_cm-1": 650, "symmetry": "Bg", "relative_intensity": null, "raman_active": true, "kinetic_energy": "N 61%, C 34%", "motion": "bends C₄H₄N₂ groups"}, {"frequency_cm-1": 650, "symmetry": "Ag", "relative_intensity": null, "raman_active": true, "kinetic_energy": "N 61%, C 34%", "motion": "bends C₄H₄N₂ groups"}, {"frequency_cm-1": 708, "symmetry": "Bg", "relative_intensity": null, "raman_active": true, "kinetic_energy": "C 85%", "motion": "bends C₄H₄N₂ groups"}, {"frequency_cm-1": 711, "symmetry": "Ag", "relative_intensity": null, "raman_active": true, "kinetic_energy": "C 85%", "motion": "bends C₄H₄N₂ groups"}, {"frequency_cm-1": 772, "symmetry": "Bg", "relative_intensity": null, "raman_active": true, "kinetic_energy": "C 48%, N 35%, H 16%", "motion": "bends C₄H₄N₂ groups"}, {"frequency_cm-1": 776, "symmetry": "Ag", "relative_intensity": null, "raman_active": true, "kinetic_energy": "C 49%, N 35%, H 15%", "motion": "bends C₄H₄N₂ groups"}, {"frequency_cm-1": 832, "symmetry": "Bu (⊥ b)", "relative_intensity": 7, "raman_active": false, "kinetic_energy": "H 88%", "motion": "bends C₄H₄N₂ groups"}, {"frequency_cm-1": 833, "symmetry": "Au (∥ b)", "relative_intensity": 0, "raman_active": false, "kinetic_energy": "H 90%", "motion": "bends C₄H₄N₂ groups"}, {"frequency_cm-1": 842, "symmetry": "Au (∥ b)", "relative_intensity": 0, "raman_active": false, "kinetic_energy": "O 79%, N 20%", "motion": "bends NO₂ groups"}, {"frequency_cm-1": 843, "symmetry": "Ag", "relative_intensity": null, "raman_active": true, "kinetic_energy": "O 79%, N 20%", "motion": "bends NO₂ groups"}, {"frequency_cm-1": 946, "symmetry": "Ag", "relative_intensity": null, "raman_active": true, "kinetic_energy": "H 79%, C 21%", "motion": "bends C₄H₄N₂ groups"}, {"frequency_cm-1": 949, "symmetry": "Bg", "relative_intensity": null, "raman_active": true, "kinetic_energy": "H 80%, C 20%", "motion": "bends C₄H₄N₂ groups"}, {"frequency_cm-1": 1004, "symmetry": "Bg", "relative_intensity": null, "raman_active": true, "kinetic_energy": "H 76%, C 23%", "motion": "bends C₄H₄N₂ groups"}, {"frequency_cm-1": 1012, "symmetry": "Ag", "relative_intensity": null, "raman_active": true, "kinetic_energy": "H 78%, C 22%", "motion": "bends C₄H₄N₂ groups"}, {"frequency_cm-1": 1012, "symmetry": "Au (∥ b)", "relative_intensity": 0, "raman_active": false, "kinetic_energy": "H 64%, C 36%", "motion": "bends C₄H₄N₂ groups"}, {"frequency_cm-1": 1016, "symmetry": "Bu (⊥ b)", "relative_intensity": 0, "raman_active": false, "kinetic_energy": "H 65%, C 35%", "motion": "bends C₄H₄N₂ groups"}, {"frequency_cm-1": 1047, "symmetry": "Bg", "relative_intensity": null, "raman_active": true, "kinetic_energy": "C 62%, N 28%", "motion": "stretches C–C"}, {"frequency_cm-1": 1050, "symmetry": "Ag", "relative_intensity": null, "raman_active": true, "kinetic_energy": "C 62%, N 28%", "motion": "stretches C–C"}, {"frequency_cm-1": 1060, "symmetry": "Bu (⊥ b)", "relative_intensity": 7, "raman_active": false, "kinetic_energy": "N 54%, C 36%", "motion": "bends C₄H₄N₂ groups"}, {"frequency_cm-1": 1064, "symmetry": "Au (∥ b)", "relative_intensity": 1, "raman_active": false, "kinetic_energy": "N 53%, C 36%", "motion": "bends C₄H₄N₂ groups"}, {"frequency_cm-1": 1102, "symmetry": "Bu (⊥ b)", "relative_intensity": 0, "raman_active": false, "kinetic_energy": "H 53%, C 36%"}, {"frequency_cm-1": 1112, "symmetry": "Au (∥ b)", "relative_intensity": 0, "raman_active": false, "kinetic_energy": "H 51%, C 38%"}, {"frequency_cm-1": 1148, "symmetry": "Bu (⊥ b)", "relative_intensity": 7, "raman_active": false, "kinetic_energy": "C 50%, H 46%", "motion": "bends C₄H₄N₂ groups"}, {"frequency_cm-1": 1154, "symmetry": "Au (∥ b)", "relative_intensity": 3, "raman_active": false, "kinetic_energy": "C 49%, H 46%", "motion": "bends C₄H₄N₂ groups"}, {"frequency_cm-1": 1239, "symmetry": "Bg", "relative_intensity": null, "raman_active": true, "kinetic_energy": "H 66%", "motion": "bends C₄H₄N₂ groups"}, {"frequency_cm-1": 1249, "symmetry": "Ag", "relative_intensity": null, "raman_active": true, "kinetic_energy": "H 81%, C 18%", "motion": "bends C₄H₄N₂ groups"}, {"frequency_cm-1": 1257, "symmetry": "Bu (⊥ b)", "relative_intensity": 100, "raman_active": false, "kinetic_energy": "N 55%, O 29%, C 16%", "motion": "stretches N–O antisymmetrically"}, {"frequency_cm-1": 1262, "symmetry": "Au (∥ b)", "relative_intensity": 4, "raman_active": false, "kinetic_energy": "C 59%, N 40%", "motion": "stretches C–N antisymmetrically"}, {"frequency_cm-1": 1264, "symmetry": "Bu (⊥ b)", "relative_intensity": 17, "raman_active": false, "kinetic_energy": "N 49%, C 43%", "motion": "stretches C–N antisymmetrically"}, {"frequency_cm-1": 1268, "symmetry": "Bg", "relative_intensity": null, "raman_active": true, "kinetic_energy": "N 50%, O 30%, H 16%", "motion": "stretches N–O antisymmetrically"}, {"frequency_cm-1": 1316, "symmetry": "Au (∥ b)", "relative_intensity": 0, "raman_active": false, "kinetic_energy": "N 51%, O 49%", "motion": "stretches N–O symmetrically"}, {"frequency_cm-1": 1316, "symmetry": "Ag", "relative_intensity": null, "raman_active": true, "kinetic_energy": "N 50%, O 48%", "motion": "stretches N–O symmetrically"}, {"frequency_cm-1": 1368, "symmetry": "Bg", "relative_intensity": null, "raman_active": true, "kinetic_energy": "H 81%, N 15%", "motion": "bends C₄H₄N₂ groups"}, {"frequency_cm-1": 1374, "symmetry": "Ag", "relative_intensity": null, "raman_active": true, "kinetic_energy": "H 81%, N 16%", "motion": "bends C₄H₄N₂ groups"}, {"frequency_cm-1": 1442, "symmetry": "Bu (⊥ b)", "relative_intensity": 4, "raman_active": false, "kinetic_energy": "H 49%, C 37%"}, {"frequency_cm-1": 1444, "symmetry": "Au (∥ b)", "relative_intensity": 21, "raman_active": false, "kinetic_energy": "H 51%, C 36%"}, {"frequency_cm-1": 1511, "symmetry": "Bu (⊥ b)", "relative_intensity": 0, "raman_active": false, "kinetic_energy": "H 47%, C 43%"}, {"frequency_cm-1": 1514, "symmetry": "Au (∥ b)", "relative_intensity": 0, "raman_active": false, "kinetic_energy": "H 48%, C 43%"}, {"frequency_cm-1": 1561, "symmetry": "Bg", "relative_intensity": null, "raman_active": true, "kinetic_energy": "C 52%, N 43%", "motion": "stretches C–N antisymmetrically"}, {"frequency_cm-1": 1562, "symmetry": "Ag", "relative_intensity": null, "raman_active": true, "kinetic_energy": "C 52%, N 43%", "motion": "stretches C–N antisymmetrically"}, {"frequency_cm-1": 1623, "symmetry": "Bg", "relative_intensity": null, "raman_active": true, "kinetic_energy": "C 76%"}, {"frequency_cm-1": 1624, "symmetry": "Ag", "relative_intensity": null, "raman_active": true, "kinetic_energy": "C 76%"}, {"frequency_cm-1": 3174, "symmetry": "Bu (⊥ b)", "relative_intensity": 7, "raman_active": false, "kinetic_energy": "H 91%", "motion": "stretches C–H"}, {"frequency_cm-1": 3176, "symmetry": "Bg", "relative_intensity": null, "raman_active": true, "kinetic_energy": "H 92%", "motion": "stretches C–H"}, {"frequency_cm-1": 3177, "symmetry": "Ag", "relative_intensity": null, "raman_active": true, "kinetic_energy": "H 92%", "motion": "stretches C–H"}, {"frequency_cm-1": 3179, "symmetry": "Au (∥ b)", "relative_intensity": 3, "raman_active": false, "kinetic_energy": "H 91%", "motion": "stretches C–H"}, {"frequency_cm-1": 3189, "symmetry": "Au (∥ b)", "relative_intensity": 0, "raman_active": false, "kinetic_energy": "H 91%", "motion": "stretches C–H"}, {"frequency_cm-1": 3191, "symmetry": "Bu (⊥ b)", "relative_intensity": 0, "raman_active": false, "kinetic_energy": "H 91%", "motion": "stretches C–H"}, {"frequency_cm-1": 3192, "symmetry": "Bg", "relative_intensity": null, "raman_active": true, "kinetic_energy": "H 91%", "motion": "stretches C–H"}, {"frequency_cm-1": 3195, "symmetry": "Ag", "relative_intensity": null, "raman_active": true, "kinetic_energy": "H 91%", "motion": "stretches C–H"}]}, "structure": {"cell": {"a": 12.072, "b": 7.891, "c": 6.026, "beta": 96.54}, "sites": [["Ag", "4e", 0, 0.035, 0.25], ["C", "8f", 0.1676, 0.335, 0.3814], ["C", "8f", 0.242, 0.0815, 0.5049], ["O", "8f", 0.0736, 0.2503, 0.8648], ["N", "4e", 0, 0.6651, 0.25], ["N", "8f", 0.1598, 0.1663, 0.3865], ["H", "8f", 0.101, 0.4051, 0.2865], ["H", "8f", 0.2359, 0.0554, 0.0088]], "relaxed_in": "r²SCAN+rVV10", "starting_structure": "a measured one from the Crystallography Open Database"}, "ground_state": {"method": "r²SCAN+rVV10", "program": "dft", "energy_above_hull_meV_per_atom": 469, "magnetic_order": "none"}, "notes_on_the_results": {"notes": ["The Born charges, as means over directions and each element's atoms, are 1.09 for Ag, 0.07 for C, −1.03 for O, 0.01 for N and 0.16 for H. A line's dipole needn't follow from the mean Born charges, since their principal values run from −0.26 to 0.33 for C, from −2.02 to −0.45 for O and from −0.57 to 2.69 for N.", "The remaining notes are on the crystal's structure and ground state.", "Its volume ends 7% smaller than in the measured structure from which it began.", "Another structure of this formula, a measured one (COD 7201960) in space group Pca2_1, lies 219 meV per atom below the crystal."]}, "run_times": {"this_property": ["r²SCAN+rVV10 finite-difference Γ-point phonons with their ground state (28 atoms, 60 k-points): 2.4 min on 16 vCPUs (AMD EPYC).", "r²SCAN DFPT permittivity and Born charges with their ground state (28 atoms, 60 k-points, further k-points of its own for the field's response): 37 s on 16 vCPUs (AMD EPYC).", "Together these used 47 vCPU-minutes."]}}